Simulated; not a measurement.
{"formula": "Ni2CoSe6", "space_group": "C2/m", "property": "orbital make-up of the electronic states", "method": {"name": "r²SCAN+rVV10, with Löwdin's projections of the states", "program": "our DFT code", "known_error": "In our tests on 61 crystals, our DFT code and VASP agreed within 0.05 eV on a centre and 1 point on a share nine times in ten, but another choice of orbitals often changes a share by 10 to 60% of itself, and typically moves a centre by 0.1 eV, or by 0.3 for an early metal's d and 0.7 for a metal's p."}, "notes": ["Our DFT code projects the states on free atoms' orbitals, made orthogonal by Löwdin's method, and our own script averages over energy, so counts and shares are approximate.", "A shell's centre is the mean energy of the middle 80% of its filled states, over all its element's atoms, and its marks are the means around their 10% and 90% points. Its count includes its share of the bonds, so a formally empty shell has one too.", "Energies are from the Fermi level, and states are counted down to −12 eV, or −17 for Se 4p. A shell may have gaps between its marks, so its centre is a mean and needn't be a level. Weight in a distant band can pull a mark far out, and the centre too.", "Densities of states are of both spins, and are converged to about 5%, except beside narrow peaks and in dips. Those at the Fermi level are averaged over about 0.1 eV, so beside a steep edge they take in its tail.", "The rest of the states lies in shells that aren't named, such as most elements' outer s, or in no orbital, as between the atoms. Most metals' empty p shells aren't projected on, so their neighbours' counts and shares take in part of that weight.", "These states are calculated without spin–orbit coupling, which would split Se 4p."], "structure": {"cell": {"a": 10.697, "b": 3.569, "c": 10.618, "beta": 121.68}, "sites": [["Ni", "4i", 0.3332, 0, 0.6672], ["Co", "2a", 0, 0, 0], ["Se", "4i", 0.1061, 0, 0.4385], ["Se", "4i", 0.2266, 0, 0.2249], ["Se", "4i", 0.44, 0, 0.1054]], "relaxed_in": "r²SCAN+rVV10", "starting_structure": "a calculated one from the Alexandria database"}, "values": {"filled_shells": {"Ni 3d": {"electrons_per_atom": 8.6, "centre_eV": -2.78, "lower_mark_eV": -4.5, "upper_mark_eV": -1.5}, "Co 3d": {"electrons_per_atom": 7.7, "centre_eV": -1.73, "lower_mark_eV": -3.9, "upper_mark_eV": -0.6}, "Se 4p": {"electrons_per_atom": 4.3, "centre_eV": -3.54, "lower_mark_eV": -5.8, "upper_mark_eV": -0.9}}, "states_at_the_fermi_level_per_eV_per_atom": 0.29, "mean_states_per_eV_per_atom_in_ranges_from_the_fermi_level": {"−1.5 to 0 eV": 0.8, "−0.3 to 0 eV": 0.41, "0 to 0.3 eV": 0.19, "0 to 1.5 eV": 0.57}, "shares_at_the_fermi_level_percent": {"Se 4p": 72, "Co 3d": 14, "Ni 3d": 11, "the rest": 4}, "states_at_the_fermi_level_per_eV_per_atom_of_its_element": {"Ni 3d": 0.15, "Co 3d": 0.37, "Se 4p": 0.32}}, "ground_state": {"method": "r²SCAN+rVV10", "program": "our DFT code", "energy_above_hull_meV_per_atom": 34, "magnetic_order": "none"}, "notes_on_the_results": {"notes": ["Within 1.5 eV of the Fermi level the density of states, per eV and atom and averaged over about 0.1 eV, is highest (1.27) at −1.15 eV. Within 1.5 eV of the Fermi level it is lowest (0.18) at +0.20 eV."]}, "run_times": {"this_property": ["Our DFT code, r²SCAN+rVV10 single point with density of states (9 atoms, 11×11×11 k-mesh, 20×20×20 k-mesh for the density of states): 2.3 min on 16 vCPUs (AMD EPYC)."]}}